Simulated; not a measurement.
{"formula": "Ag2SbBS4", "space_group": "Pmn2_1", "property": "electric field gradients and quadrupole couplings", "method": {"name": "r²SCAN", "program": "dft", "known_error": "In our tests on 74 crystals, 83 quadrupole couplings of various elements lay typically 10% from the measured ones, and within 25% four times in five, though small ones can be far off."}, "notes": ["The gradients are for atoms at rest. Vzz is the tensor's principal value of largest size. A coupling is the size of eQVzz/h, for the isotope's tabulated quadrupole moment Q (Stone, IAEA, INDC(NDS)-0833, 2021). A site's number counts its element's sites in the structure's order.", "Spin–orbit coupling is left out, which can move the gradients at and beside Sb. In our tests it moved some heavy elements' by next to nothing, and Bi's in Bi₂Se₃ by over half.", "The remaining notes are on the crystal's structure and ground state.", "r²SCAN puts Cu's and Ag's filled d levels too high, so such a compound's gap is typically 0.6 to 1.1 eV too narrow, and can close."], "caution": "Some of these results are doubtful; see the notes after them.", "structure": {"cell": {"a": 8.461, "b": 6.434, "c": 6.02}, "sites": [["Ag", "4b", 0.2524, 0.1869, 0], ["Sb", "2a", 0, 0.2893, 0.4675], ["B", "2a", 0, 0.6552, 0.9903], ["S", "2a", 0, 0.371, 0.8803], ["S", "2a", 0, 0.6499, 0.3214], ["S", "4b", 0.1871, 0.8003, 0.9076]], "relaxed_in": "r²SCAN", "starting_structure": "a calculated one from the Alexandria database"}, "values": {"sites": {"Ag": {"Vzz_1e21_V_per_m2": 4.91, "asymmetry": 0.7}, "Sb": {"Vzz_1e21_V_per_m2": -19.0, "asymmetry": 0.03, "Vzz_axis": "at 34° to its shortest bond (to S)", "isotope": "121Sb", "quadrupole_coupling_size_MHz": 249, "highest_NQR_line_MHz": 74.8}, "B": {"Vzz_1e21_V_per_m2": 0.54, "asymmetry": 0.67, "isotope": "11B", "quadrupole_coupling_size_MHz": 0.527, "highest_NQR_line_MHz": 0.283}, "S1": {"Vzz_1e21_V_per_m2": 11.3, "asymmetry": 0.82, "isotope": "33S", "quadrupole_coupling_size_MHz": 19.0, "highest_NQR_line_MHz": 10.5}, "S2": {"Vzz_1e21_V_per_m2": -11.8, "asymmetry": 0.88, "isotope": "33S", "quadrupole_coupling_size_MHz": 19.7, "highest_NQR_line_MHz": 11.1}, "S3": {"Vzz_1e21_V_per_m2": 9.22, "asymmetry": 0.29, "isotope": "33S", "quadrupole_coupling_size_MHz": 15.5, "highest_NQR_line_MHz": 7.84}}}, "ground_state": {"method": "r²SCAN", "program": "dft", "energy_above_hull_meV_per_atom": 58, "magnetic_order": "none"}, "notes_on_the_results": {"notes": ["Among the atoms of Sb, Vzz lies along 2 different directions.", "By Löwdin's projections, Sb's p orbital along the axis of Vzz holds 0.92 electrons, and the two across it 0.76 each on average. These counts move charge from anions to cations, so they compare only between sites with like neighbours, and to about 0.03 electron. In our tests an imbalance of under 0.2 electron followed the gradient poorly.", "Where the asymmetry is near 1, Vzz's sign and axis say little."]}, "run_times": {"this_property": ["r²SCAN single point with electric field gradients (16 atoms, 120 k-points): 29 s on 4 vCPUs (AMD EPYC).", "r²SCAN single point (16 atoms, 120 k-points): 48 s on 4 vCPUs (AMD EPYC).", "Together these used 5.1 vCPU-minutes."]}}